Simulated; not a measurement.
{"step": "SiF* + H* → HF* + Si*", "face": "Mo(321)", "about": "Part of a network of reactions for the thermal atomic layer deposition of Mo on itself. The slab was cut from the crystal at rev-vdW-DF2's lattice (a = 3.149 Å), and is 8.2 Å thick, with its lowest 45% of atoms held. It has narrow (110) terraces, between close-packed steps. In rev-vdW-DF2's tests of this slab with Cl, CO and an adatom, a finer k-mesh than the energies' moved an energy of adsorption by up to 0.02 eV (0.9%), a wider cell (where the site was the same) by 0.010 eV (0.5%), and more held layers by 0.007 eV (0.4%), where the percentages are of those energies' mean size.", "method": "Plane-wave PAW DFT in our DFT code. rev-vdW-DF2 made the structures and vibrations, from starts that learned potentials proposed, and r²SCAN+rVV10, optB88-vdW and RPBE are single points on those structures. optB88-vdW is close kin to rev-vdW-DF2, so their agreement shows little, and RPBE has no dispersion, so it binds large fragments too weakly. A star marks what is adsorbed. Each fragment is alone in its cell on a clean face, where a film that grows is crowded and rough. Energies are electronic, with no zero-point energy unless they say so. The slab is Mo66, with its lowest 30 atoms held, in a cell of 1.11 nm² by 25 Å, with a dipole correction. Its k-mesh is 2×2 shifted for structures and 3×3 for energies, which are extrapolated from a Gaussian smearing of 0.2 eV. Each energy had a search for lower electronic states. rev-vdW-DF2's also tested for a magnet, and the other methods have spin only where it found one. Reactants and products are each at their lowest found, and apart, from runs that aren't among those timed here.", "search": "The learned potential PET-MAD began 36 scans and 80 guesses with the bonds half made, and refined the lowest.", "known_errors": ["Against 9 binding energies of H, O and small molecules on Ru, Rh and Ir, derived from measurements, the mean absolute error was 0.33 eV (29% of the mean size) in rev-vdW-DF2, 0.49 (43%) in r²SCAN+rVV10, 0.33 (29%) in optB88-vdW and 0.29 (25%) in RPBE. In rev-vdW-DF2, all of them were too strong. RPBE's error is mostly that of NH₃ and two alkanes, which it binds too weakly or not at all. In rev-vdW-DF2, 7 differences between them of over 0.2 eV (0.61 on average) were 25% off, and 100% had the right sign. So rev-vdW-DF2 missed our pass mark (0.2 eV and 25%, with differences under 50% off and 85% right in sign). Trends between faces are barely tested. No measured case had a halogen, a precursor or a large ligand, or was on Mo or a compound.", "A random 162 steps were searched again on PET-MAD alone, about three times as hard and from another seed. In rev-vdW-DF2 its top was over 0.1 eV lower (about 14% of a typical barrier) in 24, and that much higher in 11. Only 10 of the lower ones were converged saddles that lead to the products, and those were at most 0.5 eV lower.", "As a test of the program alone, VASP made r²SCAN+rVV10 single points on the same structures for 1099 steps of smaller fragments without spin. Its barriers differed from our DFT code's by a mean 0.004 eV (0.6% of their mean size), and by at most 0.03."], "outcome": "Its barrier is unknown, which doesn't show that the step is slow. The search with the potential found no path from these reactants to these products.", "reaction_energy_eV": {"rev-vdW-DF2": 1.41, "r²SCAN+rVV10": 1.52, "optB88-vdW": 1.47, "RPBE": 1.44, "range": "0.11 eV, 8% of their mean size (0.11 eV without RPBE)", "signs": "agree"}, "run_times": ["a search for a fragment's poses with the learned potential PET-MAD (68 atoms): 168 s on 16 vCPUs (Intel Xeon).", "a search for a step's saddles with the learned potential PET-MAD (69 atoms): 1,774 s on 16 vCPUs (Intel Xeon)."]}